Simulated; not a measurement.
{"formula": "C14H32MgN10O16", "space_group": "P-1", "property": "orbital make-up of the electronic states", "method": {"name": "r²SCAN+rVV10, with Löwdin's projections of the states", "program": "our DFT code", "known_error": "In our tests on 61 crystals, our DFT code and VASP agreed within 0.05 eV on a centre and 1 point on a share nine times in ten, but another choice of orbitals often changes a share by 10 to 60% of itself, and typically moves a centre by 0.1 eV, or by 0.3 for an early metal's d and 0.7 for a metal's p."}, "notes": ["Our DFT code projects the states on free atoms' orbitals, made orthogonal by Löwdin's method, and our own script averages over energy, so counts and shares are approximate.", "A shell's centre is the mean energy of the middle 80% of its filled states, over all its element's atoms, and its marks are the means around their 10% and 90% points. Its count includes its share of the bonds, so a formally empty shell has one too.", "Energies are from the valence-band top, and states are counted down to −12 eV. A shell may have gaps between its marks, so its centre is a mean and needn't be a level. Weight in a distant band can pull a mark far out, and the centre too.", "The shares of the highest filled and the lowest empty state are means over any states that are degenerate with them. Those within 0.3 eV can differ, since a flatter band nearby can outweigh that state.", "The rest of the states lies in shells that aren't named, such as most elements' outer s, or in no orbital, as between the atoms. Most metals' empty p shells aren't projected on, so their neighbours' counts and shares take in part of that weight."], "caution": "Some of these results are doubtful; see the notes after them.", "values": {"filled_shells": {"C 2p": {"electrons_per_atom": 2.3, "centre_eV": -6.35, "lower_mark_eV": -10.2, "upper_mark_eV": -2.7}, "O 2p": {"electrons_per_atom": 4.9, "centre_eV": -4.07, "lower_mark_eV": -8.0, "upper_mark_eV": -1.3}, "N 2p": {"electrons_per_atom": 3.4, "centre_eV": -5.32, "lower_mark_eV": -10.1, "upper_mark_eV": -1.1}, "H 1s": {"electrons_per_atom": 0.5, "centre_eV": -6.82, "lower_mark_eV": -9.5, "upper_mark_eV": -3.9}}, "shares_within_0.3_eV_of_the_valence_band_top_percent": {"O 2p": 56, "N 2p": 28, "C 2p": 4, "H 1s": 2, "the rest": 10}, "shares_within_0.3_eV_of_the_conduction_band_bottom_percent": {"N 2p": 46, "O 2p": 26, "C 2p": 24, "H 1s": 1, "the rest": 3}, "shares_of_the_highest_filled_state_percent": {"O 2p": 56, "N 2p": 28, "C 2p": 4, "H 1s": 2, "the rest": 10}, "shares_of_the_lowest_empty_state_percent": {"N 2p": 45, "C 2p": 27, "O 2p": 24, "H 1s": 1, "the rest": 3}}, "structure": {"cell": {"a": 7.217, "b": 7.403, "c": 12.155, "alpha": 86.64, "beta": 73.81, "gamma": 82.58}, "sites": [["Mg", "1a", 0, 0, 0], ["C", "2i", 0.0135, 0.239, 0.491], ["C", "2i", 0.1298, 0.2692, 0.5665], ["C", "2i", 0.1451, 0.4085, 0.7417], ["C", "2i", 0.1632, 0.5802, 0.3099], ["C", "2i", 0.1919, 0.6988, 0.4734], ["C", "2i", 0.4421, 0.4158, 0.9054], ["C", "2i", 0.4499, 0.4372, 0.1702], ["O", "2i", 0.0172, 0.1166, 0.3261], ["O", "2i", 0.0089, 0.7419, 0.9454], ["O", "2i", 0.113, 0.908, 0.1365], ["O", "2i", 0.2715, 0.4695, 0.9645], ["O", "2i", 0.2839, 0.0027, 0.9024], ["O", "2i", 0.3037, 0.213, 0.5482], ["O", "2i", 0.4609, 0.9451, 0.681], ["O", "2i", 0.4787, 0.7441, 0.0942], ["N", "2i", 0.0348, 0.3694, 0.6634], ["N", "2i", 0.1115, 0.1497, 0.3952], ["N", "2i", 0.244, 0.49, 0.2135], ["N", "2i", 0.2742, 0.6126, 0.375], ["N", "2i", 0.3049, 0.7261, 0.5382], ["H", "2i", 0.1052, 0.3231, 0.0194], ["H", "2i", 0.1021, 0.3272, 0.8204], ["H", "2i", 0.0972, 0.9886, 0.2004], ["H", "2i", 0.1198, 0.5536, 0.7595], ["H", "2i", 0.1221, 0.6535, 0.9484], ["H", "2i", 0.165, 0.4786, 0.1581], ["H", "2i", 0.2458, 0.8448, 0.1208], ["H", "2i", 0.2465, 0.8005, 0.6096], ["H", "2i", 0.2982, 0.3707, 0.7002], ["H", "2i", 0.3424, 0.9782, 0.8203], ["H", "2i", 0.366, 0.0874, 0.919], ["H", "2i", 0.4225, 0.0417, 0.6313], ["H", "2i", 0.4515, 0.7003, 0.507], ["H", "2i", 0.3987, 0.0861, 0.3508], ["H", "2i", 0.4872, 0.5951, 0.7581], ["H", "2i", 0.4735, 0.3141, 0.1207]], "relaxed_in": "r²SCAN+rVV10", "starting_structure": "a measured one from the Crystallography Open Database"}, "ground_state": {"method": "r²SCAN+rVV10", "program": "our DFT code", "energy_above_hull_meV_per_atom": 167, "magnetic_order": "none"}, "notes_on_the_results": {"notes": ["What a shell has below the lowest energy that is counted, as in the 2s bands of N, O and F, is left out, so its count can be short. That limit may run through a band here, so the marks and centres of C 2p and N 2p may depend on it.", "The remaining notes are on the crystal's structure and ground state.", "In our tests on crystals of molecules, so narrow a gap in r²SCAN+rVV10 was typically 25 to 40% narrower than HSE06's, which may itself be too narrow."]}, "run_times": {"this_property": ["Our DFT code, r²SCAN+rVV10 single point with density of states (73 atoms, 48 k-points, 320-point k-mesh for the density of states): 8.3 min on 16 vCPUs (Intel Xeon)."]}}